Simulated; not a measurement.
{"material": "amorphous SiO₂/largely crystalline HfO₂ with an oxide layer of 75% Nb and 25% Ge", "family": "dipole layers between amorphous silica and largely crystalline hafnia", "design": {"dopant": "Ge", "codopant": "Nb", "share": 75}, "added_cations_1e14_per_cm2": {"Ge": 1.81, "Nb": 5.44}, "method": "Learned potentials made this structure. NEP89 quenched the two films, and PET-MAD relaxed them, and then, with every mass set to 25 u, melted the middle of the stack at 5000 K, held it at 3200 K for 4.5 ps, cooled it to 1400 K in 9 ps and then to 100 K, and relaxed it. r²SCAN at 500 eV (PAW, Γ point, dipole correction) then relaxed it for up to 12 steps, towards 0.12 eV/Å. Atoms tagged 0 stayed where the potentials put them, and those tagged 2 moved as one body. The undoped stacks' and crystalline oxides' values were calculated beforehand in the DFT code, with the same PAW files. A threshold shift is the vacuum step of a blank, which is the same stack with a layer of HfO₂, less this stack's.", "check_against_measurements": "This method missed its check: for six elements, differences between mean shifts were 0.32 V off, where 0.25 was allowed and predicting no change gives 0.44. That supports a large change's direction, and not its size. The other quantities are unchecked. No measured shift was compared for Ge. No measured shift was compared for Nb.", "limits": "There is no silicon channel, gate metal or fixed charge, and the layer was put at the interface by hand. The potentials have no explicit long-range electrostatics. PET-MAD's energies favour large dipoles more than r²SCAN's do, so it probably exaggerates differences between layers. The slab's free faces can set its gap. The melt's height is fixed by an assumed volume for each oxide, which the added thickness mostly repeats.", "note": "This is one small glass. Its step scatters from glass to glass by 0.6 to 1.2 V, depending on the layer, so only the mean of many is a prediction. A state's shares are as the DFT code divides it among the atoms, and another division would give other shares.", "zero_of_the_shifts": "The blank only adds HfO₂ to HfO₂, which should shift nothing, yet its vacuum step lies 0.26 ± 0.05 V from that of the stack with no layer, for an unknown cause. So the zero of these shifts is unsure by about that much, and those from the blank were mostly more negative than the measured ones. This layer's mean shift is negative from the blank and positive from the stack with no layer, so the calculation doesn't show which way it moves a threshold.", "threshold_shift_of_all_cells_V": {"mean": -0.16, "standard_error": 0.061, "cells": 126, "mean_from_the_stack_with_no_layer": 0.1}, "r2SCAN": {"vacuum_step_hafnia_less_silica_eV": -2.103, "slab_gap_eV": 3.425, "highest_filled_state_shares": {"Si": 0.02, "O": 0.96, "Hf": 0.01, "Nb": 0.01, "Ge": 0.0}, "lowest_empty_state_shares": {"Si": 0.0, "O": 0.37, "Hf": 0.14, "Nb": 0.48, "Ge": 0.01}, "threshold_shift_V": 1.252, "largest_force_left_eV_per_angstrom": 0.085, "dopants": {"Ge": {"effective_coordination_number": 4.86, "oxygen_bond_angstrom": 1.817, "share_of_its_oxygens_on_Si": 0.0, "share_of_its_oxygens_on_Hf": 0.8}, "Nb": {"effective_coordination_number": 4.5, "oxygen_bond_angstrom": 1.903, "share_of_its_oxygens_on_Si": 0.08, "share_of_its_oxygens_on_Hf": 0.54}}, "Si_O_Si_bridges": 47, "oxygens_on_one_Si": 2, "O_O_bonds": 0}, "structure_from_the_learned_potentials": {"cell_angstrom": [10.5, 10.5, 30.0], "elements": "Si O Si O O O O O O Si O O O O Si Si O Si O Si O O O O Si O Si Si O O Si O O Si Si Si O O O Si O Si O O O Si Si Si Si O O O O O O O O O O O Si Si O O Si O O Si O O O O O O O Hf Hf O O Hf O O O Hf O O Hf O Hf O O Hf O Hf O O Hf Hf O O Hf O O Hf O O O O Hf Hf Hf O O O O O Hf O Hf O O O O O O O O Hf Hf O O O Hf Hf Hf O O O O O O Hf Hf O O O O O Nb O Nb O O O O Nb Ge O O O O Nb O O O O O O Ge Nb Nb", "tags": "000101000011010100011110011110011111011001010010000110010001110111100011112121111121212121212111112212112121222211122122222112111221221212221222111111111111111111111111111", "positions_angstrom": [[9.522, 5.212, 6.59], [1.116, 10.161, 7.8], [8.882, 2.516, 6.583], [1.559, 9.973, 11.859], [2.77, 6.05, 5.758], [8.178, 3.02, 12.541], [8.828, 3.955, 5.806], [6.67, 3.954, 9.156], [2.35, 8.626, 5.875], [1.227, 9.735, 6.211], [0.302, 7.677, 12.558], [9.727, 5.227, 12.594], [7.623, 1.512, 6.316], [4.514, 8.319, 10.193], [9.323, 7.994, 6.53], [3.357, 4.437, 9.334], [2.025, 3.406, 5.495], [4.542, 7.228, 9.041], [2.175, 1.933, 7.546], [2.792, 0.386, 11.291], [8.191, 0.924, 10.96], [0.773, 1.825, 9.696], [2.569, 1.936, 11.662], [5.944, 7.46, 8.222], [6.15, 8.318, 6.842], [4.145, 10.227, 11.89], [9.58, 6.716, 12.031], [10.308, 8.03, 9.571], [2.828, 0.297, 9.655], [8.635, 5.38, 7.958], [1.447, 2.0, 6.088], [7.311, 9.018, 10.596], [6.041, 2.25, 11.106], [7.249, 8.452, 12.131], [9.376, 3.842, 11.862], [1.42, 2.778, 10.874], [1.71, 0.561, 5.368], [4.232, 3.115, 9.55], [5.691, 8.166, 12.521], [3.375, 7.465, 6.326], [9.518, 6.581, 5.747], [7.268, 1.766, 12.049], [7.717, 8.217, 6.422], [4.23, 5.765, 9.696], [3.365, 7.484, 7.951], [2.111, 4.739, 6.471], [1.528, 8.354, 11.731], [8.258, 4.146, 8.933], [6.875, 0.624, 7.482], [3.033, 4.495, 7.767], [9.944, 7.774, 8.036], [2.624, 7.897, 15.798], [0.247, 3.013, 11.924], [5.924, 9.937, 6.934], [8.842, 2.826, 8.181], [9.78, 9.504, 10.013], [4.935, 7.755, 5.871], [0.576, 4.932, 6.97], [10.242, 9.147, 5.841], [1.342, 7.984, 10.135], [8.307, 10.158, 9.955], [5.762, 2.681, 9.582], [5.98, 1.523, 8.474], [9.586, 6.848, 10.409], [4.348, 8.614, 11.76], [8.992, 4.2, 10.341], [6.672, 1.13, 13.407], [1.67, 0.915, 8.698], [10.326, 1.927, 6.211], [8.086, 10.448, 8.327], [2.035, 4.168, 10.257], [2.993, 7.853, 12.262], [0.392, 2.891, 15.75], [1.506, 6.478, 20.988], [1.459, 4.738, 24.628], [3.274, 7.998, 20.592], [8.464, 6.183, 23.098], [6.478, 0.898, 19.028], [8.457, 1.176, 20.933], [10.137, 7.937, 20.592], [8.447, 6.41, 20.96], [8.373, 8.998, 20.906], [6.707, 2.347, 22.622], [10.2, 2.561, 20.147], [1.452, 2.294, 24.565], [2.554, 0.407, 15.283], [3.207, 3.59, 24.204], [1.308, 3.732, 20.602], [6.709, 3.597, 24.208], [1.481, 1.217, 20.855], [4.962, 9.988, 24.624], [3.207, 2.672, 20.515], [10.206, 7.59, 22.607], [10.131, 4.56, 16.366], [2.826, 2.842, 16.204], [5.362, 9.068, 20.17], [8.279, 10.345, 19.339], [1.398, 5.359, 19.274], [6.712, 10.317, 22.811], [8.464, 9.995, 24.622], [4.787, 5.402, 19.217], [3.212, 5.061, 22.812], [3.19, 6.707, 19.059], [6.728, 2.524, 20.463], [10.208, 10.316, 22.801], [4.641, 9.854, 17.597], [3.206, 2.34, 22.616], [6.644, 6.216, 19.104], [4.962, 0.931, 23.102], [10.212, 8.844, 24.19], [1.459, 0.928, 23.09], [10.2, 2.344, 22.61], [10.422, 8.165, 16.68], [1.328, 5.647, 17.222], [10.178, 9.627, 19.156], [8.46, 2.302, 24.574], [4.962, 6.179, 23.101], [7.669, 8.59, 18.488], [3.213, 8.842, 24.194], [6.722, 7.595, 22.616], [3.215, 7.588, 22.612], [3.214, 10.313, 22.804], [4.956, 4.74, 24.632], [0.872, 1.621, 18.465], [8.572, 5.806, 17.159], [1.461, 7.547, 24.56], [4.917, 1.222, 20.957], [8.462, 5.208, 19.218], [6.788, 7.712, 20.496], [8.471, 7.551, 24.573], [6.711, 5.067, 22.819], [4.822, 4.867, 17.29], [8.46, 0.935, 23.096], [1.461, 6.174, 23.094], [8.523, 7.765, 16.876], [4.954, 2.297, 24.578], [8.532, 3.692, 20.617], [4.967, 7.548, 24.571], [8.461, 4.745, 24.629], [10.21, 5.061, 22.808], [4.938, 6.622, 20.996], [6.717, 8.845, 24.2], [10.207, 3.591, 24.2], [1.462, 9.988, 24.615], [0.156, 5.991, 15.06], [8.066, 7.105, 12.421], [3.824, 1.682, 18.78], [8.868, 1.607, 18.441], [1.089, 1.261, 16.376], [10.182, 4.081, 18.586], [6.854, 10.12, 14.674], [5.012, 9.706, 14.906], [10.285, 0.274, 15.894], [7.554, 0.554, 16.138], [8.349, 3.419, 16.124], [4.139, 3.111, 17.308], [1.116, 7.042, 16.095], [7.884, 9.509, 13.158], [10.152, 6.575, 19.155], [7.408, 8.424, 15.453], [5.634, 2.237, 16.592], [3.522, 9.575, 16.104], [1.394, 8.929, 20.714], [3.095, 4.077, 18.967], [7.002, 3.548, 18.646], [3.24, 9.905, 19.798], [5.047, 3.791, 20.538], [2.003, 10.042, 17.53], [4.828, 0.114, 19.281], [1.438, 10.416, 19.269], [7.497, 2.246, 17.151]]}, "structure_after_r2SCAN": {"cell_angstrom": [10.5, 10.5, 30.0], "elements": "Si O Si O O O O O O Si O O O O Si Si O Si O Si O O O O Si O Si Si O O Si O O Si Si Si O O O Si O Si O O O Si Si Si Si O O O O O O O O O O O Si Si O O Si O O Si O O O O O O O Hf Hf O O Hf O O O Hf O O Hf O Hf O O Hf O Hf O O Hf Hf O O Hf O O Hf O O O O Hf Hf Hf O O O O O Hf O Hf O O O O O O O O Hf Hf O O O Hf Hf Hf O O O O O O Hf Hf O O O O O Nb O Nb O O O O Nb Ge O O O O Nb O O O O O O Ge Nb Nb", "tags": "000101000011010100011110011110011111011001010010000110010001110111100011112121111121212121212111112212112121222211122122222112111221221212221222111111111111111111111111111", "positions_angstrom": [[9.522, 5.212, 6.59], [1.116, 10.161, 7.8], [8.882, 2.516, 6.583], [1.584, 10.011, 11.852], [2.77, 6.05, 5.758], [8.193, 3.122, 12.505], [8.828, 3.955, 5.806], [6.67, 3.954, 9.156], [2.35, 8.626, 5.875], [1.227, 9.735, 6.211], [0.337, 7.752, 12.563], [9.7, 5.321, 12.599], [7.623, 1.512, 6.316], [4.542, 8.326, 10.19], [9.323, 7.994, 6.53], [3.354, 4.45, 9.328], [2.025, 3.406, 5.495], [4.542, 7.228, 9.041], [2.175, 1.933, 7.546], [2.814, 0.422, 11.279], [8.2, 1.006, 10.955], [0.783, 1.831, 9.71], [2.573, 1.966, 11.667], [5.944, 7.46, 8.222], [6.15, 8.318, 6.842], [4.169, 10.258, 11.869], [9.574, 6.833, 12.08], [10.281, 8.071, 9.573], [2.845, 0.319, 9.648], [8.635, 5.38, 7.958], [1.447, 2.0, 6.088], [7.321, 9.113, 10.69], [6.023, 2.292, 11.082], [7.231, 8.606, 12.249], [9.404, 3.937, 11.843], [1.426, 2.806, 10.871], [1.71, 0.561, 5.368], [4.217, 3.118, 9.524], [5.68, 8.21, 12.564], [3.375, 7.465, 6.326], [9.518, 6.581, 5.747], [7.273, 1.884, 12.01], [7.717, 8.217, 6.422], [4.231, 5.77, 9.703], [3.365, 7.484, 7.951], [2.111, 4.739, 6.471], [1.549, 8.394, 11.705], [8.258, 4.146, 8.933], [6.875, 0.624, 7.482], [3.033, 4.495, 7.767], [9.944, 7.774, 8.036], [2.418, 8.442, 15.783], [0.269, 3.099, 11.929], [5.924, 9.937, 6.934], [8.842, 2.826, 8.181], [9.783, 9.561, 10.008], [4.935, 7.755, 5.871], [0.576, 4.932, 6.97], [10.242, 9.147, 5.841], [1.321, 8.009, 10.123], [8.307, 10.212, 9.97], [5.745, 2.694, 9.554], [5.98, 1.523, 8.474], [9.521, 6.946, 10.458], [4.365, 8.641, 11.75], [9.03, 4.258, 10.318], [6.607, 1.391, 13.406], [1.67, 0.915, 8.698], [10.326, 1.927, 6.211], [8.086, 10.448, 8.327], [2.034, 4.191, 10.25], [3.006, 7.883, 12.237], [0.213, 3.479, 15.801], [1.269, 7.128, 20.974], [1.224, 5.409, 24.621], [3.041, 8.637, 20.582], [8.23, 6.854, 23.091], [6.251, 1.516, 19.026], [8.224, 1.812, 20.933], [9.894, 8.579, 20.582], [8.215, 7.051, 20.951], [8.141, 9.645, 20.944], [6.473, 3.019, 22.615], [9.974, 3.185, 20.135], [1.218, 2.966, 24.559], [2.409, 0.96, 15.262], [2.973, 4.262, 24.198], [1.076, 4.37, 20.587], [6.474, 4.269, 24.202], [1.234, 1.854, 20.833], [4.728, 10.66, 24.618], [2.98, 3.309, 20.493], [9.971, 8.261, 22.6], [9.888, 5.122, 16.381], [2.652, 3.441, 16.14], [5.127, 9.709, 20.176], [8.046, 10.967, 19.369], [1.157, 5.995, 19.263], [6.478, 10.988, 22.805], [8.23, 10.666, 24.616], [4.538, 6.041, 19.193], [2.978, 5.733, 22.806], [2.946, 7.356, 19.044], [6.492, 3.157, 20.448], [9.974, 10.988, 22.794], [4.421, 10.473, 17.592], [2.972, 3.012, 22.61], [6.41, 6.818, 19.113], [4.728, 1.603, 23.096], [9.977, 9.515, 24.184], [1.225, 1.6, 23.083], [9.966, 3.015, 22.604], [10.235, 8.744, 16.64], [1.105, 6.239, 17.221], [9.93, 10.242, 19.136], [8.226, 2.973, 24.567], [4.728, 6.851, 23.094], [7.446, 9.18, 18.568], [2.979, 9.514, 24.188], [6.488, 8.267, 22.609], [2.981, 8.26, 22.605], [2.979, 10.984, 22.797], [4.722, 5.412, 24.626], [0.666, 2.223, 18.432], [8.34, 6.355, 17.186], [1.227, 8.218, 24.554], [4.681, 1.871, 20.945], [8.205, 5.796, 19.232], [6.556, 8.347, 20.483], [8.237, 8.223, 24.566], [6.476, 5.739, 22.812], [4.593, 5.494, 17.276], [8.225, 1.607, 23.089], [1.226, 6.846, 23.087], [8.366, 8.309, 17.004], [4.72, 2.969, 24.572], [8.306, 4.316, 20.634], [4.732, 8.219, 24.564], [8.227, 5.417, 24.623], [9.976, 5.733, 22.802], [4.696, 7.267, 20.985], [6.482, 9.516, 24.194], [9.973, 4.263, 24.194], [1.228, 10.66, 24.609], [-0.076, 6.523, 15.056], [8.13, 7.319, 12.582], [3.604, 2.319, 18.76], [8.647, 2.22, 18.452], [0.921, 1.827, 16.332], [9.954, 4.697, 18.596], [6.691, 10.497, 14.736], [4.836, 10.125, 14.917], [10.102, 0.884, 15.818], [7.334, 1.048, 16.189], [8.136, 3.953, 16.104], [3.929, 3.732, 17.274], [0.902, 7.596, 16.057], [7.726, 9.739, 13.268], [9.897, 7.226, 19.123], [7.203, 8.848, 15.591], [5.423, 2.832, 16.587], [3.328, 10.115, 16.093], [1.155, 9.573, 20.704], [2.862, 4.709, 18.951], [6.79, 4.145, 18.639], [3.003, 10.549, 19.804], [4.814, 4.435, 20.517], [1.782, 10.613, 17.513], [4.593, 0.744, 19.26], [1.205, 11.03, 19.24], [7.275, 2.779, 17.124]]}, "run_times": ["melt and quench of 2 cells with the learned potential PET-MAD, 64 runs (171 atoms): 3,231 to 6,951 s each on 4 vCPUs (AMD EPYC).", "r²SCAN relaxation, 127 runs (171 atoms): 97 to 907 s each on 16 vCPUs (AMD EPYC, Intel Xeon).", "HSE06 single point, 4 runs (171 atoms): 388 to 1,281 s each on 16 vCPUs (AMD EPYC, Intel Xeon)."]}